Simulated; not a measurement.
{"formula": "Ti4WIr", "space_group": "P-3m1", "property": "Mössbauer parameters", "of": {"nucleus": "193Ir"}, "method": {"name": "r²SCAN", "program": "dft", "known_error": "These runs use's own PAW data, which differ from the ground state's."}, "notes": ["Spin–orbit coupling is left out, which can move the gradients at and beside W and Ir. In our tests it moved some heavy elements' by next to nothing, and Bi's in Bi₂Se₃ by over half."], "structure": {"cell": {"a": 4.349, "c": 5.76}, "sites": [["Ti", "2d", "1/3", "2/3", 0.1509], ["Ti", "2d", "1/3", "2/3", 0.6537], ["W", "1a", 0, 0, 0], ["Ir", "1b", 0, 0, 0.5]], "relaxed_in": "r²SCAN", "starting_structure": "a calculated one from the Alexandria database"}, "values": {"sites": {"Ir": {"isomer_shift_mm_per_s": 1.75, "quadrupole_splitting_mm_per_s": -0.94, "Vzz_1e21_V_per_m2": -6.13, "asymmetry": 0, "Vzz_axis": "along c (towards a neighbouring W)"}}}, "ground_state": {"method": "r²SCAN", "program": "dft", "energy_above_hull_meV_per_atom": 56, "magnetic_order": "none"}, "notes_on_the_results": {"notes": ["The parameters are for atoms at rest. Velocities are for the γ ray of 73 keV. The splitting has the sign of eQVzz, for the ground level's tabulated quadrupole moment Q of +751 mb (Stone, IAEA, INDC(NDS)-0833, 2021).", "By Löwdin's projections in the DFT code, Ir's d orbitals hold 7.91 electrons, and dxy + dx²−y² − (dxz + dyz)/2 − dz² is +0.04, with z along the axis of Vzz. These counts move charge from anions to cations, so they compare only between sites with like neighbours, and to about 0.03 electron. A positive imbalance makes Vzz more positive, but uneven p orbitals, which aren't counted, often outweigh it.", "The isomer shift is against Ir metal, from the density at the nucleus by a straight line that is fitted to the measured shifts of 7 sites. So few sites make the known error itself unsure, and five of them are complex ions, which we calculated in salts of our own choice."]}, "run_times": {"this_property": ["r²SCAN single point with electric field gradients (6 atoms, 4,500 k-points): 97 s on 4 vCPUs (Intel Xeon).", "r²SCAN single point with electric field gradients on a coarser k-mesh as a check (6 atoms, 2,304 k-points): 20 s on 4 vCPUs (Intel Xeon).", "r²SCAN single point (6 atoms, 972 k-points): 27 s on 4 vCPUs (Intel Xeon).", "Together these used 9.6 vCPU-minutes."]}}